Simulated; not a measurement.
{"material": "amorphous Ta₅₉Al₁₈Zr₁₈Si₅ oxide", "nominal_atomic_percent": {"Al": 5.62, "O": 68.8, "Si": 1.56, "Ta": 18.41, "Zr": 5.62}, "how_its_cells_were_made": "The learned potential PET-MAD-S 1.6 cooled 6 melts of about 100 atoms (starting temperature 3900 to 4300 K) at 85 to 94 K/ps, with its pressure corrected to DFT's, to 45% of their starting temperature, and then to 300 K in a few ps. VASP, in r²SCAN+rVV10 without spin, then relaxed each glass's atoms and volume at 0 K. Springs kept the hot anions from pairing. So fast a quench leaves more disorder than a real glass has, and the composition may really crystallise or unmix.", "cell": "Number 3 of 6. One cell's values scatter about the glass's.", "atoms_in_the_cell": {"Al": 6, "O": 70, "Si": 2, "Ta": 18, "Zr": 6}, "structure": {"method": "A learned potential's quench, last relaxed in r²SCAN+rVV10 by our DFT code.", "cubic_cell_side_angstrom": 11.07, "positions_angstrom": {"Al": [[4.38, 9.19, 10.11], [1.61, 4.51, 2.14], [6.95, 3.42, 1.46], [5.11, 0.27, 4.64], [6.76, 5.99, 0.85], [3.58, 5.97, 5.29]], "O": [[2.75, 6.41, 9.46], [10.84, 1.35, 4.88], [6.81, 10.34, 1.45], [1.16, 9.72, 3.49], [0.96, 8.35, 8.87], [10.62, 4.53, 5.66], [6.66, 4.25, 4.91], [2.73, 3.13, 2.01], [7.78, 5.06, 1.96], [0.04, 1.18, 2.02], [0.59, 4.97, 0.63], [4.66, 1.43, 3.38], [6.83, 3.62, 7.35], [3.51, 8.9, 3.05], [6.4, 10.25, 4.23], [3.85, 4.2, 4.91], [9.07, 9.19, 1.41], [3.29, 8.69, 0.38], [8.48, 6.3, 5.48], [5.06, 5.23, 8.93], [7.32, 2.01, 9.31], [4.49, 6.4, 6.8], [5.47, 7.02, 1.36], [10.68, 7.75, 0.08], [0.56, 9.97, 1.05], [11.02, 6.98, 6.82], [2.21, 5.38, 6.51], [0.08, 2.39, 10.59], [0.08, 2.44, 7.78], [4.36, 6.42, 3.76], [9.97, 10.77, 7.65], [5.71, 1.68, 5.62], [2.46, 7.49, 5.22], [9.28, 4.2, 8.07], [7.26, 11.0, 7.28], [8.58, 2.01, 6.59], [2.88, 5.7, 1.29], [9.28, 4.39, 10.62], [3.69, 2.15, 10.66], [8.62, 8.37, 3.63], [10.96, 3.68, 2.6], [7.83, 7.05, 11.04], [0.14, 5.98, 9.27], [5.36, 7.87, 9.58], [3.31, 9.61, 8.78], [3.14, 0.34, 1.51], [4.96, 1.27, 8.29], [8.75, 0.46, 3.29], [2.23, 0.91, 7.94], [3.9, 3.4, 7.51], [9.48, 8.04, 8.74], [9.1, 0.42, 11.04], [6.82, 8.37, 7.28], [9.14, 8.87, 6.06], [8.67, 2.8, 1.75], [5.31, 10.61, 10.36], [6.55, 4.45, 11.04], [5.41, 3.62, 2.43], [7.48, 6.05, 8.46], [9.97, 6.33, 2.11], [1.55, 7.7, 1.83], [3.76, 10.44, 5.26], [6.09, 1.9, 0.87], [8.92, 3.24, 4.33], [0.78, 10.91, 9.83], [2.08, 3.83, 9.07], [1.31, 9.84, 6.44], [1.57, 5.37, 3.73], [7.93, 9.7, 9.65], [10.73, 7.38, 4.4]], "Si": [[9.19, 7.65, 5.01], [10.91, 7.3, 8.36]], "Ta": [[3.32, 5.15, 8.18], [9.68, 4.6, 1.43], [8.95, 8.42, 10.73], [8.3, 9.48, 7.67], [2.29, 9.76, 1.72], [5.27, 3.26, 4.35], [0.7, 5.88, 5.35], [5.88, 6.9, 8.12], [2.33, 9.32, 4.93], [7.74, 10.03, 2.97], [6.59, 1.72, 7.48], [3.31, 2.15, 8.77], [9.92, 2.05, 3.31], [10.26, 1.29, 6.7], [10.87, 0.69, 0.22], [4.12, 2.05, 1.49], [3.82, 7.11, 2.18], [1.62, 10.12, 8.35]], "Zr": [[1.44, 6.67, 10.94], [7.57, 4.2, 9.25], [6.94, 0.42, 10.78], [10.95, 3.88, 9.26], [8.49, 4.32, 5.98], [10.66, 8.16, 2.33]]}}, "density": {"method": "The volume that VASP's r²SCAN+rVV10 gave after the learned potential's quench.", "known_error": "It was 4% from the measured density (root mean square) in 45 oxide glasses and dense films.", "g_per_cm3": 6.29}, "thermal_conductivity": {"method": "Calculated by the harmonic theory of Allen and Feldman, in r²SCAN+rVV10 without spin, by our plane-wave PAW DFT code. That relaxed the cell's atoms again at its volume, to 0.003 eV/Å, and found its force constants by perturbation theory, at 500 eV and Γ. They were interpolated to 4×4×4 wavevectors, with the long-ranged forces of the Born charges. A mode's diffusivity sums its couplings to the others by the heat flux, and we gave that sum's delta function a Gaussian's standard deviation of 1.1 meV, which is four spacings of the lower half of the modes. The modes have Bose–Einstein statistics, and the structure is frozen at every temperature. Anharmonicity, the long free paths of sound waves, any electrons' heat and a film's interfaces are left out.", "known_error": "It usually reads low, and it failed its check on films. For about 55 bulk oxide glasses at room temperature, it gave a median 0.8 of the measured value, and 0.65 to 1.1 for eight in ten. About a quarter of those were measured as diffusivities, which we multiplied by our own heat capacities. For 19 oxide and nitride films the median was 0.8 too, but that range was 0.5 to 1.6, and it predicted the changes between one laboratory's films no better than assuming none. In–Zn and In–Ga–Zn oxides read 0.45 to 0.75, and no oxide of Hf or Zr could be checked. Other temperatures are nearly unchecked, and the cold values can be much lower still, as Si₃N₄'s was at 100 K.", "at_300_k_w_per_m_k": 0.758, "along_x_y_and_z_at_300_k_w_per_m_k": [0.707, 0.739, 0.829], "by_temperature_w_per_m_k": {"100 K": 0.385, "150 K": 0.527, "200 K": 0.628, "250 K": 0.703, "300 K": 0.758, "400 K": 0.833, "500 K": 0.877, "600 K": 0.904}}, "dielectric_response": {"method": "Perturbation theory in r²SCAN+rVV10 by our DFT code, on a shifted 2×2×2 mesh, with the ions' part from the harmonic modes at Γ. One soft mode can dominate that part in a cell.", "known_error": "These weren't themselves checked against measurements. In 356 oxide cells both constants were a median 2% above those of a method in VASP, whose static constant erred by about 25% against measured oxides. That one was 1.6 to 1.8 times too high for five of nine films with much La or Zr, and only 0.4 to 0.6 of the four highest measured constants, those of Nb₂O₅, SrTa₂O₆, LaLuO₃ and a bismuth borate.", "electronic_dielectric_constant": 3.91, "static_dielectric_constant": 14.1, "mean_born_charges_e": {"Al": 3.3, "O": -2.3, "Si": 3.95, "Ta": 5.65, "Zr": 5.31}}, "run_times": ["r²SCAN+rVV10 relaxation, perturbation theory with a field and Allen–Feldman sums in our DFT code (102 atoms): 561 s on 16 vCPUs (AMD EPYC)."]}